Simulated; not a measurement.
{"formula": "CrSbS", "space_group": "P2_13", "property": "effective masses", "method": {"name": "r²SCAN without spin–orbit coupling or phonons, as the bare bands' conductivity masses, averaged over each edge's carriers at 300 K", "program": "The DFT code and BoltzTraP2 26.3.1", "known_error": "We have no test on magnets, whose masses depend strongly on the functional."}, "notes": ["The distance to the next band is the least at one k-point, among the states within 0.1 eV of the edge.", "A density-of-states mass is that of one band with both spins which would hold as many carriers.", "Spin–orbit coupling on its heavy atoms can change the masses markedly.", "The moments are held in their order, which a real crystal may have lost at 300 K. Another order, even of nearly the same energy, can halve or double a heavy mass.", "Coordinates of k are in the reciprocal axes of the conventional cell.", "The remaining notes are on the crystal's structure and ground state.", "r²SCAN can choose the wrong magnetic order, or give one to a crystal that really has none."], "caution": "The crystal's structure or ground state is in some doubt; see the notes after the results.", "structure": {"cell": {"a": 6.223}, "sites": [["Cr", "4a", 0.0225, 0.0225, 0.0225], ["Sb", "4a", 0.3796, 0.3796, 0.3796], ["S", "4a", 0.6128, 0.6128, 0.6128]], "relaxed_in": "r²SCAN", "starting_structure": "a calculated one from the Alexandria database"}, "values": {"electron_mass_mₑ": 2.2, "electron_density_of_states_mass_mₑ": 3.2, "effective_density_of_conduction_states_at_300_K_per_cm3": 1.4e+20, "conduction_bottom_at": "near k = (0.11, 0, 0)", "distance_to_the_next_conduction_band_of_its_spin_eV": 0.0, "distance_to_the_conduction_bottom_of_the_other_spin_eV": 0.46, "hole_mass_mₑ": 0.87, "hole_density_of_states_mass_mₑ": 3.0, "effective_density_of_valence_states_at_300_K_per_cm3": 1.3e+20, "valence_top_at": "near k = (0.32, 0, 0.31)", "distance_to_the_next_valence_band_of_its_spin_eV": 0.11, "distance_to_the_valence_top_of_the_other_spin_eV": 0.13}, "ground_state": {"method": "r²SCAN", "program": "dft", "energy_above_hull_meV_per_atom": 143, "magnetic_order": "ferromagnetic"}, "notes_on_the_results": {"notes": ["The remaining notes are on the crystal's structure and ground state.", "Without a U, the gap in r²SCAN of a compound with moments on an open d shell can be several times too narrow."]}, "run_times": {"this_property": ["r²SCAN single point with band energies, 6 runs (12 atoms, 256 k-points, spin-polarised): from 10 s (bands at 22 k-points) to 70 s (bands at 320 k-points) on 16 vCPUs (AMD EPYC), summing to 4.1 min.", "r²SCAN single point with band energies (12 atoms, 256 k-points, bands at 2 k-points, spin-polarised): 24 s on 4 vCPUs (AMD EPYC).", "BoltzTraP2, band interpolation and Boltzmann transport (12 atoms, 14 bands, 461 irreducible k-points): 22 s on 4 vCPUs (AMD EPYC).", "Together these used 68 vCPU-minutes."]}}